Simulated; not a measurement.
{"series": "Knocking Cu, kicked with one shared ligand, off bare Cu(111), along the normal, after a modification (3 in the cell, or 4.6 per nm²)", "what_changes": "the modifier, and with it the site", "about": "These values are gathered from the members' own records, and the series may have further members that aren't given here. A pair of members is compared in the methods that have both. The methods disagree on it if two put it in opposite orders, each by more than any stated margin, and it's otherwise too close to tell if one is within that margin. Signs are counted likewise. A percentage is null where the mean size is within the margin. Agreement between methods doesn't show that they're right.", "quantities": [{"quantity": "the least kick that takes it off, in eV", "methods_and_checks": ["Molecular dynamics in r²SCAN in VASP, on few k-points, with each threshold found to within 3%. Where surfaces are compared, each has one site, chosen for its few bonds to the host, and beside a foreign atom if any is. It needn't be the easiest site. A group's atoms all get the same velocity, and the threshold for a recoil of just one of them could be quite different. A sample was searched again in other functionals. Three thresholds in r²SCAN were checked against electron-beam damage. A threshold's largest part is the energy to free an atom, which was checked by 24 elements' cohesive energies, without zero-point or spin–orbit terms. In r²SCAN those are a mean of 0.36 eV (6%) off, and the differences between elements 0.51 eV (25%), of which 94% have the right sign. The three thresholds meet the marks that were set beforehand, but those differences miss theirs, of 20%, so a comparison between elemental solids is rough."], "members": [{"member": "added Br: CuBr from atom 51, with 11 bonds to Cu", "r²SCAN": 4.99}, {"member": "added Cl: CuCl from atom 51, with 11 bonds to Cu", "r²SCAN": 4.88}, {"member": "added F: CuF from atom 48, with 11 bonds to Cu", "note": "Its own record lists doubts.", "r²SCAN": 5.11}, {"member": "added H: CuH from atom 52, with 12 bonds to Cu and H", "note": "CuH leaves.", "r²SCAN": 5.1}, {"member": "added I: CuI from atom 49, with 11 bonds to Cu", "r²SCAN": 5.97}, {"member": "added N: CuN from atom 50, with 12 bonds to Cu and N", "note": "Cu leaves.", "r²SCAN": 7.8}, {"member": "added O: CuO from atom 48, with 11 bonds to Cu", "r²SCAN": 7.75}]}, {"quantity": "the frozen removal energy, in eV", "methods_and_checks": ["In VASP, on few k-points. The energy to take the kicked atoms far away with every atom frozen, theirs and the slab's, as single points on the r²SCAN structure. The slab and the free atoms are each neutral, and each the lowest that a few starting spins led to. The other methods start from r²SCAN's electronic states, and only rVV10 has long-range dispersion. Nothing relaxes, so it's more than a desorption energy. It can't be measured."], "members": [{"member": "added Br: CuBr from atom 51, with 11 bonds to Cu", "r²SCAN": 4.84, "r²SCAN+rVV10": 5.31, "PBEsol": 5.06, "RPBE": 3.18}, {"member": "added Cl: CuCl from atom 51, with 11 bonds to Cu", "r²SCAN": 4.84, "r²SCAN+rVV10": 5.28, "PBEsol": 5.04, "RPBE": 3.2}, {"member": "added F: CuF from atom 48, with 11 bonds to Cu", "note": "Its own record lists doubts.", "r²SCAN": 5.21, "r²SCAN+rVV10": 5.56, "PBEsol": 5.3, "RPBE": 3.55}, {"member": "added H: CuH from atom 52, with 12 bonds to Cu and H", "r²SCAN": 5.01, "r²SCAN+rVV10": 5.31, "PBEsol": 5.21, "RPBE": 3.59}, {"member": "added I: CuI from atom 49, with 11 bonds to Cu", "r²SCAN": 4.71, "r²SCAN+rVV10": 5.27, "PBEsol": 5.01, "RPBE": 3.01}, {"member": "added N: CuN from atom 50, with 12 bonds to Cu and N", "r²SCAN": 7.08, "r²SCAN+rVV10": 7.44, "PBEsol": 7.62, "RPBE": 5.4}, {"member": "added O: CuO from atom 48, with 11 bonds to Cu", "r²SCAN": 6.36, "r²SCAN+rVV10": 6.72, "PBEsol": 6.72, "RPBE": 4.72}], "agreement": {"margin": 0.1, "all methods": {"on_each_member's_sign": {"agree": 7, "disagree": 0}, "on_each_pair's_order": {"agree": 14, "disagree": 0, "too_close_to_tell": 7}}, "r²SCAN+rVV10 against r²SCAN": {"on_each_member's_sign": {"agree": 7, "disagree": 0}, "on_each_pair's_order": {"agree": 15, "disagree": 0, "too_close_to_tell": 6}, "mean_difference": 0.406, "mean_absolute_difference_as_percent_of_the_mean_size": 7.5, "mean_absolute_difference_in_changes_between_members_as_percent_of_their_mean_size": 10.5}, "PBEsol against r²SCAN": {"on_each_member's_sign": {"agree": 7, "disagree": 0}, "on_each_pair's_order": {"agree": 17, "disagree": 0, "too_close_to_tell": 4}, "mean_difference": 0.273, "mean_absolute_difference_as_percent_of_the_mean_size": 5.0, "mean_absolute_difference_in_changes_between_members_as_percent_of_their_mean_size": 16.8}, "RPBE against r²SCAN": {"on_each_member's_sign": {"agree": 7, "disagree": 0}, "on_each_pair's_order": {"agree": 19, "disagree": 0, "too_close_to_tell": 2}, "mean_difference": -1.63, "mean_absolute_difference_as_percent_of_the_mean_size": 30.0, "mean_absolute_difference_in_changes_between_members_as_percent_of_their_mean_size": 8.9}}}]}